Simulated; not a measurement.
{"formula": "CsFePdF6", "space_group": "P312", "property": "Bader charges", "method": {"name": "r²SCAN+U (U = 2.5 eV on Fe), with Bader's analysis of the density", "program": "our DFT code", "known_error": "In our tests on over 100 crystals, our DFT code's and VASP's mean charges of an element differed by 0.01 e in the median, and by about 0.3 e at most, in perchlorates, where our DFT code's match a calculation with all the electrons."}, "notes": ["A Bader charge is not an oxidation state: in a salt it's usually smaller, and in an alloy it also counts how the atoms share the space.", "Our own script averages the atoms' charges, and gives any maximum of the density on a bond between two like atoms of a non-metal or metalloid to those atoms.", "The remaining notes are on the crystal's structure and ground state.", "r²SCAN+U can choose the wrong magnetic order, or give one to a crystal that really has none."], "caution": "The crystal's structure or ground state is in some doubt; see the notes after the results.", "values": {"mean_charges_e": {"Cs": 0.96, "Fe": 2.13, "Pd": 1.32, "F": -0.73}, "mean_basin_volumes_Å3": {"Cs": 37.3, "Fe": 7.3, "Pd": 15.8, "F": 16.0}}, "structure": {"cell": {"a": 5.583, "c": 6.417}, "sites": [["Cs", "1a", 0, 0, 0], ["Fe", "1d", "1/3", "2/3", 0.5], ["Pd", "1f", "2/3", "1/3", 0.5], ["F", "6l", 0.0309, 0.393, 0.6705]], "relaxed_in": "r²SCAN+U (U = 2.5 eV on Fe)", "starting_structure": "a calculated one from the Alexandria database"}, "ground_state": {"method": "r²SCAN+U", "program": "our DFT code", "energy_above_hull_meV_per_atom": 43, "magnetic_order": "ferrimagnetic", "kind_of_order_is_decided_in_this_method": false}, "notes_on_the_results": {"notes": ["The basins leave out 10% of the cell, where the density is under 0.001 electrons per bohr³.", "The remaining notes are on the crystal's structure and ground state.", "The crystal lies 43 meV per atom above another structure of this formula, one from our own calculations in space group Imma.", "The magnetic order is undecided, since the lowest states are too close to rank with confidence.", "The crystal has moments on Pd, which has no U, and in our tests on such compounds the gap in r²SCAN+U was typically a third of HSE06's."]}, "run_times": {"this_property": ["Our DFT code, r²SCAN+U single point with Bader charges (9 atoms, 294 k-points, spin-polarised): 61 s on 4 vCPUs (Intel Xeon)."]}}